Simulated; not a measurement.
{"formula": "TaCoGa2", "space_group": "P4/mmm", "property": "Bader charges", "method": {"name": "r²SCAN, with Bader's analysis of the density", "program": "our DFT code", "known_error": "In our tests on over 100 crystals, our DFT code's and VASP's mean charges of an element differed by 0.01 e in the median, and by about 0.3 e at most, in perchlorates, where our DFT code's match a calculation with all the electrons."}, "notes": ["A Bader charge is not an oxidation state: in a salt it's usually smaller, and in an alloy it also counts how the atoms share the space.", "Our own script averages the atoms' charges, and gives any maximum of the density on a bond between two like atoms of a non-metal or metalloid to those atoms.", "Electrons between the atoms, as in an electride, count as an atom's unless the density has a maximum there.", "The values leave out spin–orbit coupling.", "The remaining notes are on the crystal's structure and ground state.", "r²SCAN puts the magnetic metals Cr, Fe and Co too low in energy beside many of their compounds, so one that has been made can seem unstable, most of all where that element is among its competing phases.", "r²SCAN can give a metal moments that are too large, or that the real one lacks, and can choose the wrong order."], "structure": {"cell": {"a": 2.882, "c": 6.699}, "sites": [["Ta", "1a", 0, 0, 0], ["Co", "1b", 0, 0, 0.5], ["Ga", "2h", 0.5, 0.5, 0.2927]], "relaxed_in": "r²SCAN", "starting_structure": "a calculated one from the Alexandria database"}, "values": {"mean_charges_e": {"Ta": 0.54, "Co": -0.36, "Ga": -0.09}, "mean_basin_volumes_Å3": {"Ta": 16.4, "Co": 12.2, "Ga": 13.5}}, "ground_state": {"method": "r²SCAN", "program": "our DFT code", "energy_above_hull_meV_per_atom": 109, "magnetic_order": "antiferromagnetic"}, "run_times": {"this_property": ["Our DFT code, r²SCAN single point with Bader charges (8 atoms, 1,944 k-points, spin-polarised): 33 s on 16 vCPUs (Intel Xeon)."]}}